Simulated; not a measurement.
{"formula": "La2NiRhB2N2", "space_group": "P-4m2", "property": "relaxed structure and formation energy", "method": {"name": "r²SCAN", "program": "dft", "known_error": "On compounds other than oxides and halides in our tests, it missed measured formation enthalpies by 0.06 eV per atom and volumes by 1.6% on average. Its competing phases and elements may have used any of our builds. Put on one zero, their energies agreed within 0.13 meV per atom in nine of ten, but about one magnetic run in fifty ended in another state."}, "notes": ["A learned potential took the relaxation's first steps, and DFT finished it. No distortion of lower symmetry was looked for, except any that an order of spins or orbitals brings, so the crystal may be unstable against one.", "The hull is built from a list of measured and predicted phases of these elements, in the same method. Most of those were relaxed by a learned potential and then loosely by DFT, which in a few left the potential's cell as it was.", "In our tests the cohesive energies of 22 transition metals missed by 0.4 eV per atom on average, and a compound carries its elements' errors in proportion.", "The states at the Fermi level are averaged over about 0.1 eV.", "Our list of phases has no other structure of this formula, so none was compared."], "structure": {"cell": {"a": 3.773, "c": 7.568}, "sites": [["La", "2g", 0, 0.5, 0.3265], ["Ni", "1a", 0, 0, 0], ["Rh", "1b", 0.5, 0.5, 0], ["B", "2g", 0, 0.5, 0.855], ["N", "2g", 0, 0.5, 0.6621]], "relaxed_in": "r²SCAN", "before_relaxation": {"source": "a calculated one from the Open Quantum Materials Database", "space_group": "P-4m2", "cell": {"a": 3.773, "c": 7.568}, "sites": [["La", "2g", 0, 0.5, 0.3283], ["Ni", "1a", 0, 0, 0], ["Rh", "1b", 0.5, 0.5, 0], ["B", "2g", 0, 0.5, 0.8537], ["N", "2g", 0, 0.5, 0.6606]]}}, "values": {"formation_energy_eV_per_atom": -1.16, "energy_above_hull_meV_per_atom": 0, "cohesive_energy_eV_per_atom": 6.15, "band_gap_eV": 0.0, "states_at_fermi_level_per_eV_per_atom": 0.27, "unenhanced_sommerfeld_coefficient_mJ_per_K2_per_mol_of_atoms": 0.64, "density_g_per_cm3": 7.54, "volume_Å3_per_atom": 13.47, "magnetic_order": "none", "dimensions_of_bonding": 3, "is_polar": false, "nearest_neighbours_Å": {"B–N": 1.46, "Ni–B": 2.18, "Rh–B": 2.18, "La–N": 2.54}, "neighbours": {"La": "5 N (1 at 2.54 and 4 at 2.67 Å), 5 B (4 at 3.00 and 1 at 3.57 Å), 2 Ni at 3.11 Å, 2 Rh at 3.11 Å and 8 La (4 at 3.74 and 4 at 3.77 Å) [1 more B at 4.00 Å]", "Ni": "4 B at 2.18 Å, 4 Rh at 2.67 Å and 4 La at 3.11 Å [NiB₄ tetrahedron, angles 105 to 120°]", "Rh": "4 B at 2.18 Å, 4 Ni at 2.67 Å and 4 La at 3.11 Å [RhB₄ tetrahedron, angles 105 to 120°]", "B": "1 N at 1.46 Å, 2 Ni at 2.18 Å and 2 Rh at 2.18 Å", "N": "1 B at 1.46 Å and 5 La (1 at 2.54 and 4 at 2.67 Å)"}, "shortest_distances_of_other_pairs_Å": {"Ni–Ni": 3.77, "Rh–Rh": 3.77}, "lowest_mixture_of_other_formulas": [{"formula": "LaRhBN", "space_group": "P4/nmm", "share_of_atoms": 0.5, "formation_energy_eV_per_atom": -1.248, "structure_is_from": "OQMD"}, {"formula": "La3B2N4", "space_group": "Immm", "share_of_atoms": 0.281, "formation_energy_eV_per_atom": -1.514, "structure_is_from": "the Materials Project"}, {"formula": "LaNi3B", "space_group": "Imma", "share_of_atoms": 0.122, "formation_energy_eV_per_atom": -0.433, "structure_is_from": "the Materials Project"}, {"formula": "LaNi12B6", "space_group": "Cmc2_1", "share_of_atoms": 0.08, "formation_energy_eV_per_atom": -0.407, "structure_is_from": "the Materials Project"}, {"formula": "La2NiB10", "space_group": "Pbam", "share_of_atoms": 0.017, "formation_energy_eV_per_atom": -0.623, "structure_is_by_analogy": true}], "energy_above_that_mixture_meV_per_atom": -14}, "notes_on_the_results": {"notes": ["Through its 5 N, La shares edges with 8 La, and corners with 4 La (La–N–La 176°). That count leaves out Ni, Rh and B.", "The formation energy is relative to double hcp La, ferromagnetic fcc Ni, fcc Rh, α-rhombohedral B and N₂ molecules.", "No lower state came from starting with parallel or opposed spins."]}, "run_times": {"relaxation_and_ground_state": ["The learned potential PET-OMat, first guess at the structure, which DFT may not use (8 atoms): 7 s on 4 vCPUs (Intel Xeon).", "r²SCAN single point, 12 runs: from 10 s (8 atoms, 294 k-points, light settings) to 53 s (16 atoms, 150 k-points, spin-polarised, light settings) on 4 vCPUs (Intel Xeon), summing to 5.5 min.", "r²SCAN single point (16 atoms, 192 k-points, spin-polarised, light settings): 7 s on 16 vCPUs (AMD EPYC).", "r²SCAN relaxation (8 atoms, 384 k-points, 6 steps): 38 s on 4 vCPUs (Intel Xeon).", "r²SCAN single point with band energies (8 atoms, 432 k-points, bands at 175 k-points): 34 s on 4 vCPUs (Intel Xeon).", "Together these used 29 vCPU-minutes."]}}